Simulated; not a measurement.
{"formula": "NbAu8", "space_group": "I4/mmm", "property": "plasma frequency and Fermi velocity", "method": {"name": "r²SCAN", "program": "The DFT code and BoltzTraP2 26.3.1", "known_error": "In our tests on 28 metals, its plasma frequencies missed the measured ones by 13% in the median and were mostly too high, most of all in the magnets Fe and FeSn, at 1.7 and 2.6 times the measured."}, "notes": ["BoltzTraP2 interpolated the bands from 345 irreducible k-points. The sums over the Fermi surface are at 300 K, without spin–orbit coupling. The plasma frequency is Drude's, unscreened. All electrons are taken to have one mean free path λ, which isn't calculated. Correlations that make electrons heavier are left out."], "values": {"plasma_frequency_eV": 5.27, "rms_fermi_velocity_1e5_m_per_s": 6.75, "resistivity_times_mean_free_path_1e-16_ohm_m2": 12.9, "lowest_plasma_frequency_eV": 4.82, "highest_plasma_frequency_eV": 6.07, "resistivity_times_mean_free_path_along_best_axis_1e-16_ohm_m2": 9.41, "resistivity_times_mean_free_path_along_worst_axis_1e-16_ohm_m2": 15.9}, "structure": {"cell": {"a": 10.574, "c": 2.863}, "sites": [["Nb", "2a", 0, 0, 0], ["Au", "8h", 0.3352, 0.3352, 0], ["Au", "8i", 0.3339, 0, 0]], "relaxed_in": "r²SCAN", "starting_structure": "a calculated one from the Alexandria database"}, "ground_state": {"method": "r²SCAN", "program": "dft", "energy_above_hull_meV_per_atom": 73, "magnetic_order": "none"}, "notes_on_the_results": {"notes": ["The plasma frequency is 4.82 eV in the ab plane and 6.07 along c, with a root mean square of 5.27. On their own k-mesh, these sums have 0.42 states per eV and atom at the Fermi level.", "The resistivity times λ is 15.9 × 10⁻¹⁶ Ω m² in the ab plane and 9.41 along c, with a harmonic mean of 12.9."]}, "run_times": {"this_property": ["r²SCAN single point with band energies (9 atoms, 375 k-points, bands at 78 k-points): 22 s on 4 vCPUs (Intel Xeon).", "r²SCAN single point with band energies, 4 runs (9 atoms, 375 k-points): from 9 s (bands at 159 k-points) to 18 s (bands at 320 k-points) on 16 vCPUs, summing to 47 s.", "BoltzTraP2, band interpolation and Boltzmann transport, 3 runs (9 atoms): from 12 s (9 bands, 78 irreducible k-points) to 13 s (8 bands, 345 irreducible k-points) on 4 vCPUs (Intel Xeon), summing to 37 s.", "Together these used 16 vCPU-minutes."]}}